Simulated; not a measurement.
{"formula": "SrCaNi", "space_group": "P2_1/m", "property": "one free layer's structure and bands, and the energy to peel it off the crystal", "method": {"name": "r²SCAN+rVV10", "program": "dft", "known_error": "Layers with moments or a Hubbard U are all but untested against measurement, and in our tests of r²SCAN+rVV10 on others its exfoliation energies lay within the wide scatter of measurements for three crystals and 35% under the one measurement for a fourth, and of gapless layers only graphene has been compared, whose work function it put 0.3 eV too low."}, "notes": ["Those differ slightly, which adds to the error of any difference between the runs, and can by itself fail a check.", "The layer's values leave out spin–orbit coupling.", "The free layer keeps the order of spins that it has within the crystal, though the crystal as a whole is antiferromagnetic, and no other was tried.", "r²SCAN can give a metal moments that the real one lacks, so the layer's may be false, and so may the bands that it has with them.", "The layer was relaxed with about 14 Å of vacuum between its images, keeping its symmetry, and wasn't tested for distortions or unstable vibrations. Its cell is converged to about 0.3% by its stress, with any steps made between relaxations in fixed cells.", "The space group and the ground state are the bulk crystal's, as are the sizes of the errors in the later notes, though their warnings about the method hold for the layer too."], "caution": "Some of these results are doubtful; see the notes after them.", "structure": {"free_layer": {"layer_group_in_its_standard_setting": "p2_1/m11", "cell": {"a": 4.198, "b": 5.725, "gamma": 90.0}, "columns": ["element", "x", "y", "height_Å"], "atoms": [["Sr", 0.25, 0.3778, -2.522], ["Sr", 0.75, 0.6222, 2.522], ["Ca", 0.75, 0.8678, -1.135], ["Ca", 0.25, 0.1322, 1.135], ["Ni", 0.75, 0.4023, -0.227], ["Ni", 0.25, 0.5977, 0.227]], "relaxed_in": "r²SCAN+rVV10"}, "bulk_crystal": {"cell": {"a": 5.901, "b": 4.094, "c": 8.075, "beta": 100.32}, "sites": [["Sr", "2e", 0.205, 0.25, 0.325], ["Ca", "2e", 0.3275, 0.25, 0.851], ["Ni", "2e", 0.9034, 0.25, 0.975]], "relaxed_in": "r²SCAN+rVV10", "starting_structure": "a calculated one from the Alexandria database"}}, "values": {"exfoliation_energy_meV_per_Å2": 52.9, "exfoliation_energy_meV_per_atom": 213, "layer_band_gap_eV": 0.0, "layer_states_at_fermi_level_per_eV_per_atom": 0.53, "layer_work_function_eV": 2.74, "layer_magnetic_order": "ferromagnetic", "layer_net_moment_μB_per_formula_unit": 0.14, "layer_thickness_between_outermost_nuclei_Å": 5.04, "layer_strain_when_freed_percent": {"least": -3.0, "greatest": 2.5}, "layer_spacing_in_the_crystal_Å": 7.94, "shortest_contact_between_layers_Å": 4.18}, "ground_state": {"method": "r²SCAN+rVV10", "program": "dft", "energy_above_hull_meV_per_atom": 44, "magnetic_order": "antiferromagnetic"}, "notes_on_the_results": {"notes": ["The shortest contact between the crystal's layers is Sr–Ca, which may be partly a chemical bond, unlike those in the van der Waals crystals of our tests.", "The remaining notes are on the crystal's structure and ground state.", "Only some starts reach its moments, and DFT often gives such a metal moments that the real one lacks, so this one's may not be real."]}, "run_times": {"this_property": ["r²SCAN+rVV10 single point, 3 runs (12 atoms, 630 k-points, spin-polarised): 88 s to 2.0 min each on 16 vCPUs (AMD EPYC), summing to 5.2 min.", "r²SCAN+rVV10 single point, 2 runs (spin-polarised, cell with vacuum): 75 s (6 atoms, 130 k-points) and 17 min (12 atoms, 70 k-points) on 16 vCPUs (AMD EPYC).", "r²SCAN+rVV10 relaxation in a fixed cell, 7 runs (12 atoms, 70 k-points, spin-polarised, cell with vacuum): from 5.1 min (3 steps) to 12 min (4 steps) on 16 vCPUs (AMD EPYC), summing to 53 min.", "r²SCAN+rVV10 single point with band energies (6 atoms, 130 k-points, bands at 169 k-points, spin-polarised, cell with vacuum): 9.2 min on 16 vCPUs (AMD EPYC).", "Together these used 23 vCPU-hours."]}}